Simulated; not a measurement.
{"conductor": "RuAl (CsCl type)", "boundary": "Σ5 (310)[001] symmetric tilt boundary", "disorientation_deg": 36.9, "guest": "H as an interstitial", "series": ["The resistance that guests add to the Σ5 (310)[001] symmetric tilt boundary of RuAl (CsCl type)", "The resistance that H adds to conductors' grain boundaries"], "method": "Landauer transmission at zero bias between two semi-infinite perfect crystals, from plane-wave PAW DFT in our DFT code, in r²SCAN, PBEsol and LAK (the meta-GGA of Lebeda, Aschebrock and Kümmel), all on one structure. The junction's potential comes from a slab of 103 atoms, with about 15 Å or more of each crystal, k-points that span 38 Å or more, a Gaussian smearing of 0.1 eV and no search for lower electronic states. The program then solved that slab again with Fermi–Dirac occupations at 300 K, on k-points that it chose for an error of 1% in the resistance (280 inequivalent ones in r²SCAN, where the table of runs counts the first run's). Each crystal's potential comes from a bulk run of its own. The plane waves fade out smoothly around 510 eV in r²SCAN, 480 eV in PBEsol and 570 eV in LAK. The conductance per area, G, is averaged over the electrons' energies at 300 K, with the atoms at rest, and is summed over 515 inequivalent k-points in r²SCAN, which the program refined. With G₁ and G₂ the perfect crystals' ballistic conductances, the specific resistance is 1/G − (1/G₁ + 1/G₂)/2, a formula that takes the arriving electrons' directions to be randomised. 1 fΩ m² is 10⁻¹⁵ Ω m². Those sizes and methods are of the cell with 3.55 guests per nm². The clean boundary has the same cutoffs, in its own repeat.", "structure_found_by": "The clean boundary is flat, ordered and at 0 K. 759 trials on interatomic potentials, ranked by the learned potential PET-MAD, proposed its forms, at the crystal's own composition. r²SCAN relaxed the best in a periodic bicrystal, whose boundaries are about 13 Å apart, and this is the lowest that ended soundly, or the simplest that ties with it. It was then set between two perfect crystals at r²SCAN's lattice, which were held at the offset of that bicrystal's grains, and r²SCAN relaxed the 18 Å between them again, in a slab with about 7 Å or more of each. At 1.18 guests per nm², a learned potential proposed the guest's sites, r²SCAN relaxed 8 of them, and the lowest sound one was taken. Each denser cell starts from that site in a smaller repeat, with no new search, so it needn't be the lowest form at its coverage, and whether it would form wasn't calculated. Every cell was relaxed as a bicrystal with guests at one of its two boundaries, whose grains could part and slide, and then between perfect crystals as the clean one was. The guests are an ordered array, and not a random one. The dilute guest had no moment over 0.1 μB, so no cell has spin.", "tests": "On 15 ordered grain boundaries in 11 conductors, 25 Å of each crystal in the slab changed the resistance by at most 0.5%. Relaxing a region about 10 Å thicker around each of those boundaries changed its resistance by at most 2%. As a second code, SIESTA with TBtrans repeated 200 of our smaller ordered boundaries in PBEsol, on the same structures and by the same formula. Of those, 95 had a guest, and 183 were drawn at random. It gave no result on 2 more. Our DFT code's whole resistance differed from SIESTA's by a median 1.3%, and by at most 20%. In seven null tests, in which the guest was the host's own atom in a shaken supercell, the resistance came within 1.5% of the clean boundary's, and our margin for a real change is twice that. Without the refined run, what the guests add in the main method moved by a median 0.2% of the clean boundary's resistance, and by at most 3%, in 51 cells of 19 cases. A null test at copper's coherent twin was then 3.6% off, so without that run the margin is 7% at a boundary that reflects under a tenth.", "lab_check": "We found no usable measurement of what a known amount of an impurity adds to a boundary's resistance. On elemental metals' clean boundaries this method missed its lab check, as in earlier studies, since real polycrystals resisted up to several times as much.", "the_dilute_site": {"about": "In r²SCAN, PBEsol and RPBE, on r²SCAN's structures, scaled to each method's lattice, at a fixed length and at 0 K. A negative energy favours the boundary over the guest's lowest such site in the bulk. In 20 tests, twice the area moved such an energy by about 0.04 eV on average (3 to 6% of the mean size), and by 0.2 eV at most. The lab check above isn't of these energies.", "sort": "an added atom", "distance_from_the_boundary's_plane_A": 0.19, "segregation_energy_eV": {"r²SCAN": -0.46, "PBEsol": -0.49, "RPBE": -0.45}}, "by_coverage": [{"guests_per_nm2": 1.18, "guests'_spacing_along_their_rows_and_between_those_A": [8.9, 9.5], "doubts": ["Some of these results are doubtful; see the notes after them."], "results": {"r²SCAN": {"specific_resistance_fOhm_m2": 2.18, "conductance_per_fOhm_m2": 0.3398, "perfect_crystal's_ballistic_conductance_per_fOhm_m2": 1.31, "percent_of_channels_reflected": 74.0, "program's_estimate_of_the_k_sum's_error_in_the_conductance_percent": 0.6}, "PBEsol": {"specific_resistance_fOhm_m2": 2.05, "conductance_per_fOhm_m2": 0.3556, "perfect_crystal's_ballistic_conductance_per_fOhm_m2": 1.31, "percent_of_channels_reflected": 72.9, "program's_estimate_of_the_k_sum's_error_in_the_conductance_percent": 0.7}, "LAK": {"specific_resistance_fOhm_m2": 2.34, "conductance_per_fOhm_m2": 0.3215, "perfect_crystal's_ballistic_conductance_per_fOhm_m2": 1.3, "percent_of_channels_reflected": 75.3, "program's_estimate_of_the_k_sum's_error_in_the_conductance_percent": 0.7}}, "clean_boundary's_specific_resistance_fOhm_m2": {"r²SCAN": 2.38, "PBEsol": 2.23, "LAK": 2.56}, "added_resistance_fOhm_m2": {"r²SCAN": -0.2, "PBEsol": -0.18, "LAK": -0.22}, "added_as_percent_of_the_clean": {"r²SCAN": -9, "PBEsol": -8, "LAK": -8}, "agreement": "All 3 methods with a value have it lower the resistance, by 8% to 9%.", "in_r²SCAN": {"guest's_neighbours_within_1.25_times_its_shortest_bonds_A": {"Ru": [1.84, 1.86, 1.87, 1.87]}, "widening_over_the_clean_boundary_A": 0.03, "grains'_slide_from_the_start_A": 0.05, "largest_change_in_a_distance_under_3.5_A_from_the_start_A": 0.02, "guest's_Bader_charge_e": -0.26}, "notes_on_the_results": {"doubts": ["In the transmission's longer slab r²SCAN leaves a force of 0.11 eV/Å on a relaxed atom."]}}, {"guests_per_nm2": 3.55, "guests'_spacing_along_their_rows_and_between_those_A": [3.0, 9.4], "doubts": ["Some of these results are doubtful; see the notes after them."], "results": {"r²SCAN": {"specific_resistance_fOhm_m2": 2.12, "conductance_per_fOhm_m2": 0.3467, "perfect_crystal's_ballistic_conductance_per_fOhm_m2": 1.3, "percent_of_channels_reflected": 73.4, "program's_estimate_of_the_k_sum's_error_in_the_conductance_percent": 0.8}, "PBEsol": {"specific_resistance_fOhm_m2": 1.95, "conductance_per_fOhm_m2": 0.3692, "perfect_crystal's_ballistic_conductance_per_fOhm_m2": 1.31, "percent_of_channels_reflected": 71.8, "program's_estimate_of_the_k_sum's_error_in_the_conductance_percent": 0.8}, "LAK": {"specific_resistance_fOhm_m2": 2.33, "conductance_per_fOhm_m2": 0.3228, "perfect_crystal's_ballistic_conductance_per_fOhm_m2": 1.3, "percent_of_channels_reflected": 75.2, "program's_estimate_of_the_k_sum's_error_in_the_conductance_percent": 0.7}}, "clean_boundary's_specific_resistance_fOhm_m2": {"r²SCAN": 2.38, "PBEsol": 2.23, "LAK": 2.56}, "added_resistance_fOhm_m2": {"r²SCAN": -0.27, "PBEsol": -0.28, "LAK": -0.23}, "added_as_percent_of_the_clean": {"r²SCAN": -11, "PBEsol": -13, "LAK": -9}, "agreement": "All 3 methods with a value have it lower the resistance, by 9% to 13%.", "in_r²SCAN": {"guest's_neighbours_within_1.25_times_its_shortest_bonds_A": {"Ru": [1.85, 1.85, 1.85, 1.86]}, "widening_over_the_clean_boundary_A": 0.11, "grains'_slide_from_the_start_A": 0.3, "largest_change_in_a_distance_under_3.5_A_from_the_start_A": 0.29, "guest's_Bader_charge_e": -0.26}, "notes_on_the_results": {"doubts": ["In the transmission's longer slab r²SCAN leaves a force of 0.11 eV/Å on a relaxed atom."]}}], "the_boundary": {"about": "In r²SCAN, for the clean boundary in the periodic bicrystal. A bond joins unlike atoms within 3.23 Å. An atom is disturbed if its neighbours lie, as a root mean square, over a tenth of the shortest bond from their places in either grain.", "lattice_constants_A": [2.983, 2.983, 2.983], "energy_J_m2": 1.424, "excess_volume_A3_per_A2": 0.25, "repeat's_area_A2": 28.1, "the_boundary's_plane_is": "no mirror or glide plane", "disturbed_atoms_per_nm2": 42.6, "net_bonds_missing_per_nm2": 21.3, "shortest_distances_A": {"bicrystal": {"Al–Al": 2.65, "Al–Ru": 2.41, "Ru–Ru": 2.57}, "bulk": {"Al–Al": 2.98, "Al–Ru": 2.58, "Ru–Ru": 2.98}}}, "structure_at_3.55_guests_per_nm2": {"guest's_place_among_the_atoms_between_counted_from_0": 20, "repeat_in_the_plane_A": [[2.983, 0.0, 0.0], [0.0, 9.4332, 0.0]], "lower_crystal": {"fills_the_heights_below_A": 3.129, "vectors_A": [[2.983, 0.0, 0.0], [0.0, 9.4332, 0.0], [0.0, -2.83, 0.9433]], "atoms_A": [["Ru", -1.491, 6.697, 4.544], ["Al", 0.001, 5.754, 6.43]]}, "atoms_between_A": [["Al", 0.001, 4.803, 3.605], ["Ru", 1.492, 0.092, 3.597], ["Al", 0.001, 1.976, 4.549], ["Ru", 1.492, 6.704, 4.519], ["Al", 0.001, 8.583, 5.499], ["Ru", 1.492, 3.86, 5.5], ["Al", 0.001, 5.791, 6.377], ["Ru", 1.492, 1.035, 6.445], ["Al", 0.001, 2.886, 7.401], ["Ru", 1.492, 7.641, 7.392], ["Ru", 1.492, 4.843, 8.234], ["Al", 0.001, 0.104, 8.331], ["Al", 0.001, 6.628, 9.296], ["Ru", 1.492, 1.984, 9.373], ["Al", 0.001, 3.968, 9.966], ["Ru", 1.492, 8.462, 10.212], ["Al", 0.001, 0.78, 11.055], ["Ru", 1.492, 5.587, 11.36], ["Al", 0.001, 7.639, 12.012], ["Ru", 0.001, 2.95, 12.118], ["H", 1.492, 2.143, 12.855], ["Ru", 1.492, 0.318, 13.169], ["Al", 0.001, 5.122, 13.433], ["Ru", 1.492, 3.246, 14.356], ["Al", 0.001, 8.15, 14.574], ["Ru", 1.492, 6.177, 15.167], ["Al", 0.001, 1.392, 15.247], ["Al", 0.001, 4.315, 16.229], ["Ru", 1.492, 9.044, 16.299], ["Ru", 1.492, 2.421, 17.146], ["Al", 0.001, 7.11, 17.15], ["Ru", 1.492, 5.263, 18.101], ["Al", 0.001, 0.574, 18.161], ["Al", 0.001, 3.371, 19.036], ["Ru", 1.492, 8.084, 19.047], ["Al", 0.001, 6.199, 19.998], ["Ru", 1.492, 1.497, 20.019], ["Al", 0.001, 9.03, 20.938], ["Ru", 1.492, 4.313, 20.943]], "upper_crystal": {"fills_the_heights_above_A": 21.415, "vectors_A": [[-2.983, 0.0, 0.0], [0.0, -9.4332, 0.0], [0.0, 2.83, 0.9433]], "atoms_A": [["Ru", 1.492, 2.433, 17.17], ["Al", 0.001, 3.376, 19.056]]}}, "run_times": ["r²SCAN relaxation between two leads, in our DFT code, 3 runs (66 to 199 atoms): 10 to 27 s each on one H200.", "r²SCAN relaxation of a bicrystal and its third vector, in our DFT code, 2 runs (156 to 157 atoms): 12 to 15 s each on one H200.", "r²SCAN transmission in our DFT code, 3 runs (102 to 307 atoms): 144 to 3,512 s each on one H200.", "PBEsol transmission in our DFT code, 3 runs (102 to 307 atoms): 110 to 1,260 s each on one H200.", "LAK transmission in our DFT code, 3 runs (102 to 307 atoms): 197 to 4,701 s each on one H200.", "r²SCAN relaxation of a bicrystal and its third vector, in our DFT code, 2 runs (52 to 53 atoms): 46 to 91 s each on 16 vCPUs (AMD EPYC)."]}